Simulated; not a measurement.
{"formula": "Ba2AuAs", "space_group": "Fm-3m", "property": "Seebeck coefficient against doping and temperature", "of": {"carriers": "holes"}, "method": {"name": "Boltzmann equation at a constant relaxation time, on HSE06's bands with spin–orbit coupling, as our own script fitted them to its levels and r²SCAN's", "program": "The DFT code and BoltzTraP2 26.3.1", "known_error": "In our tests on 16 doped crystals with gaps under 1 eV in r²SCAN, it missed 66 measured coefficients by 20 μV/K in the median, and nine in ten by under 70."}, "notes": ["BoltzTraP2 interpolated the bands from 231 k-points that symmetry leaves distinct, and misses further points near the edges by about 1 meV.", "Each mass is that of one parabolic band with as many holes and the same conductivity or Seebeck coefficient. Those are of the holes alone, and count the undoped crystal's own among them.", "While one sign of carrier conducts, the coefficient depends on how the relaxation time changes with energy, and not on its length. The second set of values has scattering in proportion to the density of states, which in doped crystals missed measurements by more, nearly always falling short, and sometimes had the wrong sign.", "Doping only moves the Fermi level in the static crystal's bands, which is crude at 10²¹ per cm³. Phonon drag and polarons are left out, and whether the crystal can be so doped or so heated isn't calculated."], "caution": "Some of these results are doubtful; see the notes after them.", "values": {"net_doping_per_cm3": [1e+18, 1e+19, 1e+20, 1e+21], "seebeck_coefficient_microvolt_per_K": {"300 K": [534, 337, 156, 72], "600 K": [645, 450, 261, 117], "900 K": [222, 501, 320, 144]}, "seebeck_coefficient_with_scattering_by_density_of_states_microvolt_per_K": {"300 K": [487, 290, 106, 29], "600 K": [570, 377, 187, 79], "900 K": [-129, 412, 254, 115]}, "conductivity_over_relaxation_time_1e18_per_ohm_m_s": {"300 K": [0.097, 0.97, 9.1, 73], "600 K": [0.084, 0.84, 8.2, 73], "900 K": [0.16, 0.78, 7.6, 70]}, "undoped_seebeck_coefficient_microvolt_per_K": {"600 K": -250, "900 K": -163}, "undoped_seebeck_coefficient_with_scattering_by_density_of_states_microvolt_per_K": {"600 K": -550, "900 K": -386}, "undoped_conductivity_over_relaxation_time_1e18_per_ohm_m_s": {"600 K": 0.0054, "900 K": 0.16}, "undoped_carriers_of_each_sign_per_cm3": {"600 K": 2.2e+16, "900 K": 7e+17}, "fermi_level_below_the_valence_band_top_eV": {"300 K": [-0.1, -0.04, 0.04, 0.19], "600 K": [-0.26, -0.14, -0.01, 0.18], "900 K": [-0.42, -0.27, -0.08, 0.16]}, "conductivity_mass_in_electron_masses": {"300 K": [0.29, 0.29, 0.31, 0.39], "600 K": [0.33, 0.34, 0.35, 0.39], "900 K": [0.37, 0.37, 0.37, 0.4]}, "seebeck_mass_in_electron_masses": {"300 K": [1.4, 1.4, 1.4, 2.5], "600 K": [1.6, 1.7, 1.7, 2.2], "900 K": [1.8, 1.8, 1.8, 1.9]}, "highest_power_factor_over_relaxation_time_1e10_W_per_m_K2_s": {"300 K": 38, "600 K": 99, "900 K": 150}, "doping_at_that_power_factor_per_cm3": {"300 K": 1e+21, "600 K": 1e+21, "900 K": 9e+20}, "seebeck_coefficient_at_that_power_factor_microvolt_per_K": {"300 K": 72, "600 K": 117, "900 K": 152}, "with_a_coefficient_of_at_least_100_microvolt_per_K": {"highest_power_factor_over_relaxation_time_1e10_W_per_m_K2_s": {"300 K": 23}, "doping_at_that_power_factor_per_cm3": {"300 K": 3e+20}, "seebeck_coefficient_at_that_power_factor_microvolt_per_K": {"300 K": 101}}, "gap_of_these_bands_eV": 0.86}, "structure": {"cell": {"a": 7.918}, "sites": [["Ba", "8c", 0.25, 0.25, 0.25], ["Au", "4a", 0, 0, 0], ["As", "4b", 0.5, 0.5, 0.5]], "relaxed_in": "r²SCAN+rVV10", "starting_structure": "a calculated one from the Open Quantum Materials Database"}, "ground_state": {"method": "r²SCAN+rVV10", "program": "dft", "energy_above_hull_meV_per_atom": 16, "magnetic_order": "none"}, "notes_on_the_results": {"notes": ["The bands are r²SCAN's, corrected by a fit to HSE06's own levels at 51 k-points. Near the edges the fit misses a point that is left out of it by about 1 meV, on average.", "The bands have a gap of 0.86 eV, against a gap of 0.77 eV in r²SCAN with spin–orbit coupling.", "Within 0.3 eV of their top, the valence bands have maxima at L (4 valleys). Valleys with a barrier of under 15 meV between them count as one.", "The undoped crystal's own electrons and holes change the coefficient by 10 μV/K or more up to 10¹⁹ per cm³ at 900 K, and the second set's often at heavier doping and lower temperature too. Those values hang on the gap, and on giving electrons and holes the same relaxation time.", "The undoped values hang on the gap, and the coefficient above all on the assumption that electrons and holes have the same relaxation time. At 600 K they hold only for a perfect crystal, since a real one's defects can outnumber so few carriers. At 300 K the gap is too wide for the sums to give them.", "The highest power factor is sought among the dopings of 10¹⁷ to 10²¹ per cm³ that give the coefficient the carriers' own sign, and leave the Fermi level within 0.5 eV of the gap. At 300 and 600 K it is still rising at one of those limits. At 300 K its coefficient is under 100 μV/K in size, so the carriers' own conduction of heat would leave a poor thermoelectric.", "The remaining notes are on the crystal's structure and ground state.", "At its size, the gap in r²SCAN+rVV10 is typically 20 to 40% too narrow, by our tests, and can be under half the real one."]}, "run_times": {"this_property": ["r²SCAN single point, 2 runs (4 atoms): 4 s (4×4×4 k-mesh) and 5 s (7×7×7 k-mesh) on 4 vCPUs (AMD EPYC).", "r²SCAN single point with band energies, 5 runs (4 atoms, 4×4×4 k-mesh): from 4 s (bands at 14 k-points) to 8 s (bands at 71 k-points) on 4 vCPUs (AMD EPYC), summing to 32 s.", "r²SCAN+SOC single point with band energies, 5 runs (4 atoms, 4×4×4 k-mesh): from 10 s (bands at 8 k-points) to 28 s (bands at 68 k-points) on 4 vCPUs (Intel Xeon), summing to 86 s.", "r²SCAN+SOC single point with band energies (4 atoms, 4×4×4 k-mesh, bands at 116 k-points): 8 s on 16 vCPUs (AMD EPYC).", "Gaussian-process model of a hybrid's correction to the bands, 3 runs: 1 to 2 s each on 4 vCPUs (Intel Xeon), summing to 5 s.", "HSE06+SOC single point with band energies, 2 runs (4 atoms, 4×4×4 k-mesh, light settings): 71 s (bands at 24 k-points) and 83 s (bands at 19 k-points) on 16 vCPUs (Intel Xeon).", "BoltzTraP2, band interpolation and Boltzmann transport (4 atoms, 5 bands, 231 irreducible k-points): 10 s on 4 vCPUs (Intel Xeon).", "BoltzTraP2, band interpolation and search for valleys (4 atoms, 5 bands, 231 irreducible k-points): 10 s on 4 vCPUs (Intel Xeon).", "Together these used 53 vCPU-minutes."]}}